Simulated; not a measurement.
{"formula": "Ta2V4C3As3", "space_group": "C2/c", "property": "electric field gradients and quadrupole couplings", "method": {"name": "r²SCAN", "program": "dft", "known_error": "In our tests on 74 crystals, none a known magnet or with a U, 83 quadrupole couplings lay typically 10% from the measured ones, but small ones can be far off, and in four salts with nearly degenerate d orbitals Fe's Mössbauer splittings were mostly 1.6 to 3 times too large."}, "notes": ["The gradients are for atoms at rest. Vzz is the tensor's principal value of largest size. A coupling is the size of eQVzz/h, for the isotope's tabulated quadrupole moment Q (Stone, IAEA, INDC(NDS)-0833, 2021). A site's number counts its element's sites in the structure's order.", "Spin–orbit coupling is left out, which can move the gradients at and beside Ta. In our tests it moved some heavy elements' by next to nothing, and Bi's in Bi₂Se₃ by over half.", "The gradients are those of the magnetic state, whose order, uneven filling of the orbitals or slight distortion can give a site a gradient or an asymmetry that the structure's symmetry forbids. Where it makes a site's atoms differ, the largest is given. An NQR line leaves out the hyperfine field of that order, which would split it."], "caution": "Some of these results are doubtful; see the notes after them.", "values": {"sites": {"Ta": {"Vzz_1e21_V_per_m2": -0.8, "asymmetry": 0.9, "isotope": "181Ta", "quadrupole_coupling_size_MHz": 61.0, "highest_NQR_line_MHz": 11.9}, "V1": {"Vzz_1e21_V_per_m2": -0.62, "asymmetry": 0.39, "isotope": "51V", "quadrupole_coupling_size_MHz": 0.774, "highest_NQR_line_MHz": 0.163}, "V2": {"Vzz_1e21_V_per_m2": -0.61, "asymmetry": 0.24, "isotope": "51V", "quadrupole_coupling_size_MHz": 0.761, "highest_NQR_line_MHz": 0.162}, "C1": {"Vzz_1e21_V_per_m2": -0.59, "asymmetry": 0.71}, "C2": {"Vzz_1e21_V_per_m2": 0.42, "asymmetry": 0.11}, "As1": {"Vzz_1e21_V_per_m2": 8.04, "asymmetry": 0.9, "Vzz_axis": "along a", "isotope": "75As", "quadrupole_coupling_size_MHz": 60.4, "highest_NQR_line_MHz": 34.0}, "As2": {"Vzz_1e21_V_per_m2": 8.04, "asymmetry": 0.92, "Vzz_axis": "at 52° to its shortest bond (to V)", "isotope": "75As", "quadrupole_coupling_size_MHz": 60.4, "highest_NQR_line_MHz": 34.2}}}, "structure": {"cell": {"a": 9.569, "b": 5.522, "c": 11.948, "beta": 105.49}, "sites": [["Ta", "8f", 0.052, 0.0846, 0.9014], ["V", "8f", 0.1132, 0.421, 0.0891], ["V", "8f", 0.2183, 0.4138, 0.4109], ["C", "4c", 0.25, 0.25, 0], ["C", "8f", 0.0836, 0.2515, 0.5], ["As", "4e", 0, 0.56, 0.25], ["As", "8f", 0.1781, 0.0951, 0.2495]], "relaxed_in": "r²SCAN", "starting_structure": "a calculated one from the Open Quantum Materials Database"}, "ground_state": {"method": "r²SCAN", "program": "dft", "energy_above_hull_meV_per_atom": 30, "magnetic_order": "antiferromagnetic", "kind_of_order_is_decided_in_this_method": false}, "notes_on_the_results": {"notes": ["By Löwdin's projections, As1's p orbital along the axis of Vzz holds 1.17 electrons, and the two across it 1.28 each on average; As2's p orbital along the axis of Vzz holds 1.17 electrons, and the two across it 1.28 each on average. These counts move charge from anions to cations, so they compare only between sites with like neighbours, and to about 0.03 electron. In our tests an imbalance of under 0.2 electron followed the gradient poorly.", "At Ta, V1, V2, C1 and C2, a coarser mesh of k-points may change the gradient by up to a quarter, or by 0.04 × 10²¹ V/m² where it is small.", "Where the asymmetry is near 1, Vzz's sign and axis say little.", "The remaining notes are on the crystal's structure and ground state.", "The magnetic order is undecided, since the lowest states are too close to rank with confidence. Only some starts reach its moments, and DFT often gives such a metal moments that the real one lacks, so this one's may not be real."]}, "run_times": {"this_property": ["r²SCAN single point with electric field gradients, 2 runs (24 atoms, spin-polarised): 4.7 min (288 k-points) and 13 min (720 k-points) on 16 vCPUs (Intel Xeon).", "r²SCAN single point (24 atoms, 288 k-points, spin-polarised): 5.5 min on 16 vCPUs (Intel Xeon).", "Together these used 6.1 vCPU-hours."]}}